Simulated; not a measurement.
{"formula": "Ba3Ag3Sn8", "space_group": "C2/m", "property": "Bader charges", "method": {"name": "r²SCAN, with Bader's analysis of the density", "program": "our DFT code", "known_error": "In our tests on over 100 crystals, our DFT code's and VASP's mean charges of an element differed by 0.01 e in the median, and by about 0.3 e at most, in perchlorates, where our DFT code's match a calculation with all the electrons."}, "notes": ["Sites are numbered by element in the order of the structure's list, and are given only where an element's atoms differ by 0.05 e or more.", "A Bader charge is not an oxidation state: in a salt it's usually smaller, and in an alloy it also counts how the atoms share the space.", "Our own script averages the atoms' charges, and gives any maximum of the density on a bond between two like atoms of a non-metal or metalloid to those atoms.", "Electrons between the atoms, as in an electride, count as an atom's unless the density has a maximum there.", "The values leave out spin–orbit coupling."], "structure": {"cell": {"a": 18.099, "b": 5.066, "c": 10.755, "beta": 125.4}, "sites": [["Ba", "2a", 0, 0, 0], ["Ba", "4i", 0.3075, 0, 0.3122], ["Ag", "2c", 0, 0, 0.5], ["Ag", "4i", 0.3372, 0, 0.694], ["Sn", "4i", 0.1446, 0, 0.4207], ["Sn", "4i", 0.1508, 0, 0.8733], ["Sn", "4i", 0.348, 0, 0.9696], ["Sn", "4i", 0.4961, 0, 0.6953]], "relaxed_in": "r²SCAN", "starting_structure": "a calculated one from the Alexandria database"}, "values": {"mean_charges_e": {"Ba": 1.23, "Ag": -0.37, "Sn": -0.32}, "charges_of_unlike_sites_e": {"Ag1": -0.17, "Ag2": -0.47, "Sn1": -0.37, "Sn2": -0.32, "Sn3": -0.4, "Sn4": -0.19}, "mean_basin_volumes_Å3": {"Ba": 27.6, "Ag": 24.8, "Sn": 30.6}}, "ground_state": {"method": "r²SCAN", "program": "our DFT code", "energy_above_hull_meV_per_atom": 88, "magnetic_order": "none"}, "run_times": {"this_property": ["Our DFT code, r²SCAN single point with Bader charges (14 atoms, 240 k-points): 46 s on 16 vCPUs (Intel Xeon)."]}}